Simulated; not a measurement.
{"formula": "Sr2PtAuP2", "space_group": "P-6m2", "property": "plasma frequency and Fermi velocity", "method": {"name": "r²SCAN", "program": "The DFT code and BoltzTraP2 26.3.1", "known_error": "In our tests on 28 metals, its plasma frequencies missed the measured ones by 13% in the median and were mostly too high, most of all in the magnets Fe and FeSn, at 1.7 and 2.6 times the measured."}, "notes": ["BoltzTraP2 interpolated the bands from 768 irreducible k-points. The sums over the Fermi surface are at 300 K, without spin–orbit coupling. The plasma frequency is Drude's, unscreened. All electrons are taken to have one mean free path λ, which isn't calculated. Correlations that make electrons heavier are left out."], "structure": {"cell": {"a": 4.2, "c": 8.86}, "sites": [["Sr", "2g", 0, 0, 0.2409], ["Pt", "1c", "1/3", "2/3", 0], ["Au", "1f", "2/3", "1/3", 0.5], ["P", "1d", "1/3", "2/3", 0.5], ["P", "1e", "2/3", "1/3", 0]], "relaxed_in": "r²SCAN", "starting_structure": "a calculated one from the Open Quantum Materials Database"}, "values": {"plasma_frequency_eV": 3.9, "rms_fermi_velocity_1e5_m_per_s": 8.44, "resistivity_times_mean_free_path_1e-16_ohm_m2": 28.6, "lowest_plasma_frequency_eV": 0.24, "highest_plasma_frequency_eV": 4.77, "resistivity_times_mean_free_path_along_best_axis_1e-16_ohm_m2": 19.1, "resistivity_times_mean_free_path_along_worst_axis_1e-16_ohm_m2": null}, "ground_state": {"method": "r²SCAN", "program": "dft", "energy_above_hull_meV_per_atom": 11, "magnetic_order": "none"}, "notes_on_the_results": {"notes": ["The plasma frequency is 4.77 eV in the ab plane and 0.24 along c, with a root mean square of 3.90. On their own k-mesh, these sums have 0.18 states per eV and atom at the Fermi level.", "The resistivity times λ is 19.1 × 10⁻¹⁶ Ω m² in the ab plane and 1600 along c, with a harmonic mean of 28.6. A product of over 999 isn't given as a value, since it is only rough, and the k-mesh's noise can make it far too low."]}, "run_times": {"this_property": ["r²SCAN single point with band energies, 2 runs (6 atoms, 500 k-points): 17 s (bands at 150 k-points) and 18 s (bands at 64 k-points) on 4 vCPUs (AMD EPYC).", "r²SCAN single point with band energies, 5 runs (6 atoms, 500 k-points): from 9 s (bands at 312 k-points) to 14 s (bands at 768 k-points) on 16 vCPUs (AMD EPYC), summing to 55 s.", "BoltzTraP2, band interpolation and Boltzmann transport, 4 runs (6 atoms, 4 bands): from 5 s (150 irreducible k-points) to 8 s (768 irreducible k-points) on 4 vCPUs (AMD EPYC), summing to 25 s.", "Together these used 19 vCPU-minutes."]}}